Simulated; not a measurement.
{"formula": "NiSnF4", "space_group": "C2", "property": "band gap and magnetic moments under pressure", "method": {"name": "r²SCAN+U+rVV10 (U = 2.4 eV on Ni), from cells of slightly less and more volume with the shape and atoms relaxed, at 0 K", "program": "dft", "known_error": "In our tests of r²SCAN on nine mostly stiff crystals without moments, the gap's dE/d ln V was on average 1.0 eV from the measured one and its dE/dP 7 meV per GPa, though a soft crystal's error per GPa can be many times that, and those tests say nothing of a magnet's slopes."}, "notes": ["Its molecules, chains or layers are only weakly bound to one another, so the modulus, and any slope per GPa, is rough.", "The slopes leave out spin–orbit coupling, which can change them.", "The remaining notes are on the crystal's structure and ground state.", "In our tests on five chlorides and bromides, the gap in r²SCAN with a U was up to 1.5 eV too narrow. We have tested no fluoride, whose gap may be several eV too narrow.", "r²SCAN+U+rVV10 can choose the wrong magnetic order, or give one to a crystal that really has none."], "caution": "Some of these results are doubtful; see the notes after them.", "values": {"gap_slope_with_pressure_meV_per_GPa": null, "gap_slope_with_log_volume_eV": null, "least_direct_gap_slope_with_log_volume_eV": null, "log_moment_slope_with_log_volume": 0.02, "hydrostatic_bulk_modulus_GPa": 36.1}, "structure": {"cell": {"a": 13.128, "b": 5.446, "c": 4.887, "beta": 109.1}, "sites": [["Ni", "2a", 0, 0, 0], ["Ni", "2b", 0, 0.4713, 0.5], ["Sn", "4c", 0.2127, 0.6195, 0.237], ["F", "4c", 0.057, 0.7301, 0.2949], ["F", "4c", 0.0661, 0.2432, 0.2983], ["F", "4c", 0.1403, 0.455, 0.8318], ["F", "4c", 0.1515, 0.9372, 0.9743]], "relaxed_in": "r²SCAN+U+rVV10 (U = 2.4 eV on Ni)", "starting_structure": "a calculated one from the Alexandria database"}, "ground_state": {"method": "r²SCAN+U+rVV10", "program": "dft", "energy_above_hull_meV_per_atom": 47, "band_gap_eV": 3.35, "band_gap_with_spin_orbit_eV": 3.33, "magnetic_order": "ferrimagnetic"}, "notes_on_the_results": {"notes": ["With 2% less and more volume (steps of 0.02 in ln V), and the shape and atoms relaxed, in the same magnetic order, the pressure changes by +0.76 and −0.68 GPa, which is a bulk modulus of 36.1 GPa. Each 1% of volume changes a by 0.31%, b by 0.14% and c by 0.50%, and the angles too.", "The r²SCAN+U+rVV10 gap changes by −179 meV when squeezed and by +147 meV when stretched. Those make no single slope. The squeezed side alone gives a dE/d ln V of 8.95 eV and the stretched side 7.34, and neither counts as a result.", "The least direct gap changes by −194 meV when squeezed and by +165 meV when stretched. Those make no single slope. The squeezed side alone gives a dE/d ln V of 9.72 eV and the stretched side 8.24, and neither counts as a result.", "The integral of the spin density's size, which is 0.33 μB per atom, changes by −0.05% when squeezed and by +0.04% when stretched, so d ln m/d ln V is 0.02.", "Its elastic constants didn't settle whether the structure is mechanically stable, and these results are for it with its symmetry kept.", "The remaining notes are on the crystal's structure and ground state.", "Another structure of this formula, one from Alexandria in space group P-1, lies 31 meV per atom below the crystal.", "Its opposed Ni moments are equal, as in an antiferromagnet, and it counts as ferrimagnetic only because no symmetry relates their sites."]}, "run_times": {"this_property": ["r²SCAN+U+rVV10 relaxation in a fixed cell, 9 runs (12 atoms, 243 k-points, spin-polarised): from 31 s (2 steps) to 70 s (6 steps) on 16 vCPUs (AMD EPYC), summing to 7.3 min.", "r²SCAN+U+rVV10 single point with band energies, 3 runs (12 atoms, 243 k-points, spin-polarised): from 23 s to 26 s (both of those: bands at 68 k-points) on 16 vCPUs (AMD EPYC), summing to 73 s.", "Together these used 2.3 vCPU-hours."]}}